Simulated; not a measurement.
{"formula": "Sr3Fe2ScO9", "space_group": "P-3m1", "property": "magnetic ground state among collinear orders", "method": {"name": "r²SCAN+U (U = 2.5 eV on Fe)", "program": "dft", "known_error": "On oxides and halides with a U in our tests, it told rightly whether a magnet has a net moment or is an antiferromagnet in 158 of 184, missed measured ordered moments by 0.3 μB on average, and gave an order to 10 of 11 that really have none. Its competing phases and elements may have used any of our builds. Put on one zero, their energies agreed within 0.13 meV per atom in nine of ten, but about one magnetic run in fifty ended in another state."}, "notes": ["The moments are spins alone, and a site's is that within a sphere whose radius is about 0.4 of its atom's shortest bond.", "The polarisation is averaged over about 0.1 eV.", "Moments that are too large can reverse the polarisation's sign, as they do in iron."], "caution": "Some of these results are doubtful; see the notes after them.", "values": {"magnetic_order": "ferromagnetic", "kind_of_order_is_decided_in_this_method": true, "net_moment_μB_per_formula_unit": 7.01, "magnetisation_T": 0.46, "site_moments_μB": {"Fe": 3.17}, "spin_polarisation_at_fermi_level_percent": 63, "list_of_orders": [{"order": "parallel spins", "energy_meV_per_magnetic_atom": 0}, {"order": "spins opposed in 1/6 of the Fe–Fe pairs at 3.89 Å and 1/3 at 5.53 Å", "energy_meV_per_magnetic_atom": 34}, {"order": "spins opposed in 1/3 of the Fe–Fe pairs at 3.89 Å and 2/3 at 5.53 Å", "energy_meV_per_magnetic_atom": 44}, {"order": "spins opposed in none of the Fe–Fe pairs at 3.89 Å and all at 5.53 Å", "energy_meV_per_magnetic_atom": 46}, {"order": "spins opposed in all of the Fe–Fe pairs at 3.89 Å and none at 5.53 Å", "energy_meV_per_magnetic_atom": 268}]}, "structure": {"cell": {"a": 5.511, "c": 6.757}, "sites": [["Sr", "1a", 0, 0, 0], ["Sr", "2d", "1/3", "2/3", 0.3266], ["Fe", "2d", "1/3", "2/3", 0.8346], ["Sc", "1b", 0, 0, 0.5], ["O", "3e", 0.5, 0, 0], ["O", "6i", 0.1734, 0.8266, 0.678]], "relaxed_in": "r²SCAN+U (U = 2.5 eV on Fe)", "starting_structure": "a calculated one from the Alexandria database"}, "ground_state": {"method": "r²SCAN+U", "program": "dft", "energy_above_hull_meV_per_atom": 25}, "notes_on_the_results": {"notes": ["By their coarse meshes of k-points, the list's energies can be several meV off.", "The pairs that O bridges at over 140° are Fe–O–Fe at 3.89 Å (180°).", "This is the lowest state found from ten collinear starts. The list's distances and energies, per Fe, are from rougher runs with fewer k-points, on the structure relaxed from parallel spins. With the two compared states relaxed and with the full k-points, the best other state of short period (spins opposed in 1/3 of the pairs at 3.89 Å and 2/3 at 5.53 Å) lies 39 meV per Fe higher. An order that turns over less often, as with two layers up and two down, or unevenly, as with one spin in four, lies closer to parallel spins, at +25 meV per Fe with the full k-points, but isn't counted as the best other state. The list leaves out further states, from +93 up.", "The Fe ions lie on a symmetry axis and, by a rough count from the net moment, may have their d level partly filled, and no run started from a Jahn–Teller distortion that alternates from ion to ion. So r²SCAN+U could have missed a gap that needs such a distortion, or an order of the orbitals or charges.", "The electrons with a U may settle in several states, and this is the lowest that a search found in this cell.", "The minority spin has a gap of 1.45 eV, with the Fermi level within 0.05 eV of its lower edge.", "The crystal comes out as a metal with its U, which suits insulators: a U favours moments, and an order of charges or orbitals that would open a gap can be missed."]}}